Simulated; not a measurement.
{"formula": "LaGdO3", "space_group": "Pnma", "property": "Mössbauer parameters", "of": {"nucleus": "155Gd"}, "method": {"name": "r²SCAN", "program": "dft", "known_error": "In our tests its isomer shifts missed 17 measured ones by 0.02 mm/s on average, of a range of 0.7."}, "notes": ["The parameters are for atoms at rest. Velocities are for the γ ray of 86.5 keV. The coupling is eQVzz, for the ground level's tabulated quadrupole moment Q of +1270 mb (Stone, IAEA, INDC(NDS)-0833, 2021).", "The isomer shift is against a source in SmPd₃, from the density at the nucleus by a straight line that is fitted to the measured shifts of 17 sites. Thirteen of those sites are in closely related silicides, and none is in an oxide. In our tests on three metals, Vzz was 0.4 to 1.6 times the measured one.", "Spin–orbit coupling is left out, which can move the gradients at and beside Gd. In our tests it moved some heavy elements' by next to nothing, and Bi's in Bi₂Se₃ by over half.", "The gradients are those of the magnetic state, whose order, uneven filling of the orbitals or slight distortion can give a site a gradient or an asymmetry that the structure's symmetry forbids.", "The remaining notes are on the crystal's structure and ground state.", "The gap in r²SCAN is typically 20 to 30% too narrow, by our tests.", "r²SCAN can choose the wrong magnetic order, or give one to a crystal that really has none."], "caution": "The crystal's structure or ground state is in some doubt; see the notes after the results.", "values": {"sites": {"Gd": {"isomer_shift_mm_per_s": 0.45, "quadrupole_coupling_mm_per_s": 4.0, "Vzz_1e21_V_per_m2": 9.09, "asymmetry": 0.63, "Vzz_axis": "at 75° to its shortest bond (to O)"}}}, "structure": {"cell": {"a": 6.15, "b": 8.642, "c": 5.939}, "sites": [["La", "4c", 0.049, 0.25, 0.4841], ["Gd", "4a", 0, 0, 0], ["O", "4c", 0.434, 0.25, 0.6365], ["O", "8d", 0.191, 0.5725, 0.689]], "relaxed_in": "r²SCAN", "starting_structure": "a guess, made by putting other elements into another crystal's structure, and relaxing or resizing it with learned potentials"}, "ground_state": {"method": "r²SCAN", "program": "dft", "energy_above_hull_meV_per_atom": 36, "magnetic_order": "antiferromagnetic", "kind_of_order_is_decided_in_this_method": false}, "notes_on_the_results": {"notes": ["No hyperfine field is given, since in our tests at Eu and Gd its contact part was 3 to 8 times the whole measured field.", "The remaining notes are on the crystal's structure and ground state.", "Another structure of this formula, one built by analogy with a form of GdErO₃, in space group C2, lies 19 meV per atom below the crystal.", "The magnetic order is undecided, since the lowest states are too close to rank with confidence.", "The gap depends on the order: in r²SCAN and on the same k-points, another state, with a net moment of 3.5 μB per formula unit, has a gap that is 0.27 eV narrower."]}, "run_times": {"this_property": ["r²SCAN single point with electric field gradients (20 atoms, 144 k-points, spin-polarised): 53 s on 16 vCPUs (AMD EPYC)."]}}